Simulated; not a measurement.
{"series": "on hydroxylated monoclinic HfO₂(-111), with 2.3 terminal OH and 2.3 bridging OH per nm²: SiH₃L binds at O–H and loses L as HL", "what_changes": "the ligand L", "about": "These values are gathered from the members' own records, and the series may have further members that aren't given here. A pair of members is compared in the methods that have both. The methods disagree on it if two put it in opposite orders, each by more than any stated margin, and it's otherwise too close to tell if one is within that margin. Signs are counted likewise. A percentage is null where the mean size is within the margin. Agreement between methods doesn't show that they're right.", "quantities": [{"quantity": "the adsorption energy, in eV"}, {"quantity": "the reaction energy, in eV", "methods_and_checks": ["Plane-wave PAW DFT on slabs in the DFT code, with no zero-point terms. A learned potential proposed the structures, r²SCAN+rVV10 converged them, and any other method is a single point on those. This sort of step missed our check against measurements. Against 4 measured apparent activation energies, of silanes with silica's OH and of water with Al–CH₃, with zero-point terms added, r²SCAN+rVV10 was off by 0.27 eV on average (31% of their mean size), and too low in 2. On the same structures the error was 0.26 eV (30%) in HSE06-D3(BJ), 0.28 eV (33%) in rev-vdW-DF2, 0.48 eV (56%) in RPBE. Of 5 differences over 0.3 eV between those cases, r²SCAN+rVV10 had the right sign in 3, and was off by 0.45 eV (55%) on average. One reference was measured in supercritical CO₂, and one is our slope through two measured rates. No barrier of a metal precursor, or on a nitride, was checked. As a rough test of energies, one molecule's ligand exchanges in r²SCAN+rVV10 released this share of a whole cycle's measured heat, which includes the film's condensation: 72% for Al₂O₃. RPBE has no dispersion term, so can put a state that dispersion binds, as it does a large adsorbed molecule, far too high. The methods' agreement is therefore also counted without it."], "members": [{"member": "NSi₂H₆", "note": "Its own record lists a doubt. In RPBE another of its products lies lower. ", "r²SCAN+rVV10": -0.82, "HSE06-D3(BJ)": -0.94, "rev-vdW-DF2": -0.54, "RPBE": -0.03, "ωB97M-V": -0.75}, {"member": "NiPr₂", "note": "Its own record lists a doubt. In rev-vdW-DF2 and RPBE another of its products lies lower.", "r²SCAN+rVV10": -1.08, "HSE06-D3(BJ)": -1.2, "rev-vdW-DF2": -0.77, "RPBE": -0.34, "ωB97M-V": -0.99}], "agreement": {"margin": 0.03, "all methods but RPBE": {"on_each_member's_sign": {"agree": 2, "disagree": 0}, "on_each_pair's_order": {"agree": 1, "disagree": 0}}, "all methods": {"on_each_member's_sign": {"agree": 1, "disagree": 0, "too_close_to_tell": 1}, "on_each_pair's_order": {"agree": 1, "disagree": 0}}, "HSE06-D3(BJ) against r²SCAN+rVV10": {"on_each_member's_sign": {"agree": 2, "disagree": 0}, "on_each_pair's_order": {"agree": 1, "disagree": 0}, "mean_difference": -0.12, "mean_absolute_difference_as_percent_of_the_mean_size": 12.6, "mean_absolute_difference_in_changes_between_members_as_percent_of_their_mean_size": 0.0}, "rev-vdW-DF2 against r²SCAN+rVV10": {"on_each_member's_sign": {"agree": 2, "disagree": 0}, "on_each_pair's_order": {"agree": 1, "disagree": 0}, "mean_difference": 0.295, "mean_absolute_difference_as_percent_of_the_mean_size": 31.1, "mean_absolute_difference_in_changes_between_members_as_percent_of_their_mean_size": 11.5}, "ωB97M-V against r²SCAN+rVV10": {"on_each_member's_sign": {"agree": 2, "disagree": 0}, "on_each_pair's_order": {"agree": 1, "disagree": 0}, "mean_difference": 0.08, "mean_absolute_difference_as_percent_of_the_mean_size": 8.4, "mean_absolute_difference_in_changes_between_members_as_percent_of_their_mean_size": 7.7}, "RPBE against r²SCAN+rVV10": {"on_each_member's_sign": {"agree": 1, "disagree": 0, "too_close_to_tell": 1}, "on_each_pair's_order": {"agree": 1, "disagree": 0}, "mean_difference": 0.765, "mean_absolute_difference_as_percent_of_the_mean_size": 80.5, "mean_absolute_difference_in_changes_between_members_as_percent_of_their_mean_size": 19.2}}}]}